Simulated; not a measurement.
{"formula": "Ag4MnSb2S6", "space_group": "P2_1/c", "property": "surface energy and band edges", "of": {"face": "(0 0 1)", "termination": "S, with Sb at 0.37 Å beneath it as cut"}, "method": {"name": "r²SCAN on a slab, with HSE06 for the band edges that are marked so", "program": "dft", "known_error": "Magnets with a gap are untested, and on ten faces of other crystals ionisation energies were on average 0.8 eV too low in r²SCAN and 0.4 eV off in HSE06, and up to 1.7 and 1.1 too low."}, "notes": ["The slab was started in the crystal's magnetic order, and no other was tried at the face.", "The moments are sizes, for each element's outermost atoms, however deep those lie. Each is within a sphere whose radius is about 0.4 of its atom's shortest bond, so a change in that bond at the face changes the value by that alone.", "The cut breaks 7.5 Ag–S (2.59 to 2.73 Å) and 3.7 Sb–S (2.47 Å) bonds per nm², besides 3.7 Ag–S (3.29 Å) contacts, for the two new faces together.", "The slab's atoms weren't shaken in DFT, so any distortion that orders the orbitals at the face may have been missed. In our tests with a U on six faces whose ions have a choice of orbitals, shaking lowered two surface energies, by 12 and 23%.", "The slab is bare and stoichiometric. A learned potential (PET-OMat) chose its cut and starting positions, from which r²SCAN relaxed it, with its middle held. A reconstruction may have been missed.", "The values leave out spin–orbit coupling.", "The remaining notes are on the crystal's structure and ground state.", "r²SCAN can choose the wrong magnetic order, or give one to a crystal that really has none."], "caution": "Some of these results are doubtful; see the notes after them.", "structure": {"cell": {"a": 6.667, "b": 8.03, "c": 12.294, "beta": 120.91}, "sites": [["Ag", "4e", 0.2491, 0.2009, 0.3198], ["Ag", "4e", 0.2595, 0.5336, 0.022], ["Mn", "2a", 0, 0, 0], ["Sb", "4e", 0.3436, 0.6548, 0.3116], ["S", "4e", 0.101, 0.592, 0.7236], ["S", "4e", 0.2591, 0.2374, 0.6039], ["S", "4e", 0.3463, 0.6747, 0.514]], "relaxed_in": "r²SCAN", "starting_structure": "a measured one from the Crystallography Open Database", "slab": {"atoms": 52, "thickness_A": 21.1, "surface_cell": {"a": 6.67, "b": 8.03, "gamma": 90.0}}}, "values": {"surface_energy_J_per_m2": 0.51, "ionisation_energy_eV": 5.41, "electron_affinity_eV": 3.97, "ionisation_energy_hse06_eV": 5.92, "electron_affinity_hse06_eV": 3.82, "gap_at_face_eV": 1.44, "tensile_surface_stress_averaged_over_directions_N_per_m": 0.1, "outer_atoms_move_out_from_slab_middle_A": {"S": 0.25}, "moment_within_spheres_of_topmost_atoms_μB": {"Mn": 4.38}, "their_moment_within_spheres_in_the_crystal_μB": {"Mn": 4.37}}, "ground_state": {"method": "r²SCAN", "program": "dft", "energy_above_hull_meV_per_atom": 17, "magnetic_order": "antiferromagnetic"}, "notes_on_the_results": {"notes": ["Relaxing forms new Sb–S bonds of 2.47 Å in place of severed ones.", "It moves Sb atoms by up to 1.2 Å, so the values are of a face that has rearranged, and may no longer end as it was cut.", "Another cut of this face gives 0.35 J/m².", "The remaining notes are on the crystal's structure and ground state.", "Without a U, the gap in r²SCAN of a compound with moments on an open d shell can be several times too narrow."]}, "run_times": {"this_property": ["The learned potential PET-OMat, first guess at the structure, which DFT may not use (26 atoms): 8 s on 4 vCPUs (Intel Xeon).", "The learned potential PET-OMat, screening and relaxations of candidate slabs, 4 runs: from 83 s (at most 96 atoms, 1 face) to 8.4 min (at most 96 atoms, 12 faces) on 16 vCPUs (AMD EPYC), summing to 15 min.", "r²SCAN relaxation in a fixed cell, 7 runs (spin-polarised, cell with vacuum): from 38 s (26 atoms, 6 k-points, 6 steps) to 3.1 min (104 atoms, 4 k-points, 7 steps) on 16 vCPUs (AMD EPYC), summing to 13 min.", "r²SCAN single point, 12 runs (spin-polarised): from 12 s (26 atoms, 4 k-points, cell with vacuum) to 79 s (104 atoms, 4 k-points, cell with vacuum) on 16 vCPUs, summing to 7.5 min.", "r²SCAN single point with band energies, 4 runs (spin-polarised): from 12 s (26 atoms, 12 k-points, bands at 1 k-point) to 4.7 min (104 atoms, 4 k-points, bands at 14 k-points, cell with vacuum) on 16 vCPUs (AMD EPYC), summing to 11 min.", "HSE06 single point with band energies (26 atoms, 12 k-points, bands at 5 k-points, spin-polarised): 87 s on 16 vCPUs (AMD EPYC).", "HSE06 single point, 2 runs (26 atoms, 4 k-points, spin-polarised, cell with vacuum): 64 to 87 s each on 16 vCPUs (AMD EPYC).", "Together these used 13 vCPU-hours.", "These runs were for 4 cuts of its faces together."]}}